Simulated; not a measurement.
{"formula": "Rb3NaCe2Te6", "space_group": "C2/m", "property": "relaxed structure and formation energy", "method": {"name": "r²SCAN+rVV10", "program": "dft", "known_error": "On compounds with a large volume per atom in our tests, it missed measured formation enthalpies by 0.06 eV per atom and volumes by 1.7% on average. Its competing phases and elements may have used any of our builds. Put on one zero, their energies agreed within 0.13 meV per atom in nine of ten, but about one magnetic run in fifty ended in another state."}, "notes": ["A learned potential took the relaxation's first steps, and DFT finished it. No distortion of lower symmetry was looked for, except any that an order of spins or orbitals brings, so the crystal may be unstable against one.", "The values with spin–orbit coupling rest on a further run, with no atom moved. All the others leave it out.", "The hull is built from a list of measured and predicted phases of these elements, in the same method. Most of those were relaxed by a learned potential and then loosely by DFT, which in a few left the potential's cell as it was.", "A label such as Rb1 counts that element's sites, in the structure's order.", "The formation energy is relative to bcc Rb, bcc Na, fcc Ce and trigonal Te.", "Our list of phases has no other structure of this formula, so none was compared.", "r²SCAN leaves the 4f electron of trivalent Ce at the Fermi level, which can make an insulator a metal. A partly filled 4f shell has several states in r²SCAN, and a calculation can end in one that is up to 0.1 eV per atom above the lowest.", "Without spin–orbit coupling, a narrow gap in r²SCAN+rVV10 of a compound of Sb, Te, Hg or Tl can be too wide as well as too narrow.", "With spin–orbit coupling a gap in r²SCAN+rVV10 is usually too narrow, so it needn't be nearer the real one than the gap without."], "caution": "Some of these results are doubtful; see the notes after them.", "structure": {"cell": {"a": 7.982, "b": 13.817, "c": 8.754, "beta": 107.56}, "sites": [["Rb", "2a", 0, 0, 0], ["Rb", "4g", 0, 0.3417, 0], ["Na", "2d", 0, 0.5, 0.5], ["Ce", "4h", 0, 0.1676, 0.5], ["Te", "4i", 0.216, 0, 0.6993], ["Te", "8j", 0.2443, 0.3239, 0.7043]], "relaxed_in": "r²SCAN+rVV10", "before_relaxation": {"source": "a calculated one from the Alexandria database", "space_group": "C2/m", "cell": {"a": 8.079, "b": 13.995, "c": 8.874, "beta": 107.6}, "sites": [["Rb", "2a", 0, 0, 0], ["Rb", "4g", 0, 0.3409, 0], ["Na", "2d", 0, 0.5, 0.5], ["Ce", "4h", 0, 0.1674, 0.5], ["Te", "4i", 0.2126, 0, 0.6979], ["Te", "8j", 0.2448, 0.3225, 0.7013]]}}, "values": {"formation_energy_eV_per_atom": -1.379, "energy_above_hull_meV_per_atom": 50, "cohesive_energy_eV_per_atom": 3.66, "band_gap_eV": 0.88, "gap_is_direct": true, "least_direct_gap_eV": 0.88, "density_g_per_cm3": 4.78, "volume_Å3_per_atom": 38.35, "magnetic_order": "none", "formation_energy_with_spin_orbit_eV_per_atom": -1.384, "band_gap_with_spin_orbit_eV": 0.7, "least_direct_gap_with_spin_orbit_eV": 0.7, "dimensions_of_bonding": 3, "is_polar": false, "nearest_neighbours_Å": {"Ce–Te": 3.09, "Na–Te": 3.25, "Rb–Te": 3.56}, "neighbours": {"Rb1": "6 Te (2 at 3.56 and 4 at 3.69 Å) [RbTe₆ octahedron, angles 77 to 103°]", "Rb2": "6 Te (2 at 3.59, 2 at 3.64 and 2 at 3.69 Å) [RbTe₆ octahedron, angles 76 to 106°]", "Na": "6 Te (2 at 3.25 and 4 at 3.29 Å) [NaTe₆ octahedron, angles 84 to 96°]", "Ce": "6 Te (4 at 3.09 and 2 at 3.10 Å) [CeTe₆ octahedron, angles 83 to 93°]", "Te1": "2 Ce at 3.09 Å, 1 Na at 3.25 Å and 3 Rb (1 at 3.56 and 2 at 3.64 Å)", "Te2": "2 Ce at 3.09 and 3.10 Å, 1 Na at 3.29 Å and 3 Rb (1 at 3.59 and 2 at 3.69 Å)"}, "lowest_mixture_of_other_formulas": [{"formula": "RbCeTe2", "space_group": "R-3m", "share_of_atoms": 0.667, "formation_energy_eV_per_atom": -1.664, "structure_is_from": "the Materials Project"}, {"formula": "Rb2Te3", "space_group": "Pnma", "share_of_atoms": 0.208, "formation_energy_eV_per_atom": -0.872, "structure_is_from": "the Materials Project"}, {"formula": "Na2Te", "space_group": "Fm-3m", "share_of_atoms": 0.125, "formation_energy_eV_per_atom": -1.104, "structure_is_from": "the Materials Project"}], "energy_above_that_mixture_meV_per_atom": 50}, "notes_on_the_results": {"notes": ["Through its 6 Te, Na shares edges with 6 Ce. Through its 6 Te, Ce shares edges with 3 Na and 3 Ce. That count leaves out Rb.", "No moments survive from a start with parallel spins.", "The band gap is direct, at Γ. The valence bands are as high at the zone-boundary point k = (0.5, 0.5, 0), to within 0.01 eV. The conduction bands are as low at the zone-boundary point k = (0, 0, 0.5), to within 0.01 eV. Here k is in the reciprocal axes of the conventional cell.", "Its Ce comes out tetravalent, with no moment, which is doubtful in a compound without N, O, F or Cl: in our tests Ce was trivalent in all 30 such compounds that had a gap and a measured structure, though most of their formulas ask for that. So the real crystal, if it exists, may have moments on Ce, and then a narrower gap or none, whatever the method's usual error."]}, "run_times": {"relaxation_and_ground_state": ["The learned potential PET-MAD, first guess at the structure, which DFT may not use (12 atoms): 11 s on 4 vCPUs (Intel Xeon).", "r²SCAN+rVV10 single point, 2 runs (12 atoms): 19 s (24 k-points) and 48 s (3×3×3 k-mesh, spin-polarised) on 4 vCPUs (Intel Xeon).", "r²SCAN+rVV10 single point (12 atoms, 128 k-points): 32 s on 16 vCPUs (Intel Xeon).", "r²SCAN+rVV10 relaxation, 2 runs (12 atoms): 8 s (100 k-points, 2 steps) and 23 s (45 k-points, 5 steps) on 16 vCPUs.", "r²SCAN+rVV10 single point with band energies, 2 runs (12 atoms, 63 k-points): 11 s (bands at 45 k-points) and 12 s (bands at 118 k-points) on 16 vCPUs (AMD EPYC).", "r²SCAN+rVV10+SOC single point with band energies, 2 runs (12 atoms, 24 k-points): 12 s (bands at 10 k-points) and 14 s (with a search for the band edges over many further k-points) on 16 vCPUs (AMD EPYC).", "Together these used 35 vCPU-minutes."]}}